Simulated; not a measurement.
{"material": "amorphous SiO₂/largely crystalline HfO₂ with an oxide layer of 75% Tb and 25% Sc", "family": "dipole layers between amorphous silica and largely crystalline hafnia", "design": {"dopant": "Sc", "codopant": "Tb", "share": 75}, "added_cations_1e14_per_cm2": {"Sc": 1.81, "Tb": 5.44}, "method": "Learned potentials made this structure. NEP89 quenched the two films, and PET-MAD relaxed them, and then, with every mass set to 25 u, melted the middle of the stack at 5000 K, held it at 3200 K for 4.5 ps, cooled it to 1400 K in 9 ps and then to 100 K, and relaxed it. r²SCAN in our DFT code at 500 eV (PAW, Γ point, dipole correction) then relaxed it for up to 12 steps, towards 0.12 eV/Å. Atoms tagged 0 stayed where the potentials put them, and those tagged 2 moved as one body. The undoped stacks' and crystalline oxides' values were calculated beforehand in our DFT code, with the same PAW files. A threshold shift is the vacuum step of a blank, which is the same stack with a layer of HfO₂, less this stack's. The learned potential is poor for open 4f shells, so it melted Y in place of Tb, and only the DFT relaxation tells the two apart. There Tb is trivalent, with its 4f electrons held in the core, so their levels are left out of the gap.", "check_against_measurements": "This method missed its check: for six elements, differences between mean shifts were 0.32 V off, where 0.25 was allowed and predicting no change gives 0.44. That supports a large change's direction, and not its size. The other quantities are unchecked. Measured with Sc alone, in other stacks: −0.05 V for a whole film of its oxide, with fixed charge taken out (Adachi et al., ECS Transactions 11(4), 157, 2007). No measured shift was compared for Tb.", "limits": "There is no silicon channel, gate metal or fixed charge, and the layer was put at the interface by hand. The potentials have no explicit long-range electrostatics. PET-MAD's energies favour large dipoles more than r²SCAN's do, so it probably exaggerates differences between layers. The slab's free faces can set its gap. The melt's height is fixed by an assumed volume for each oxide, which the added thickness mostly repeats.", "note": "This is one small glass. Its step scatters from glass to glass by 0.6 to 1.2 V, depending on the layer, so only the mean of many is a prediction. A state's shares are as our DFT code divides it among the atoms, and another division would give other shares.", "caution": "Some of these results are doubtful; see the notes after them.", "zero_of_the_shifts": "The blank only adds HfO₂ to HfO₂, which should shift nothing, yet its vacuum step lies 0.26 ± 0.05 V from that of the stack with no layer, for an unknown cause. So the zero of these shifts is unsure by about that much, and those from the blank were mostly more negative than the measured ones. This layer's mean shift is negative from the blank and positive from the stack with no layer, so the calculation doesn't show which way it moves a threshold.", "threshold_shift_of_all_cells_V": {"mean": -0.254, "standard_error": 0.078, "cells": 127, "mean_from_the_stack_with_no_layer": 0.014}, "r2SCAN": {"vacuum_step_hafnia_less_silica_eV": -1.281, "slab_gap_eV": 4.325, "highest_filled_state_shares": {"O": 0.95, "Si": 0.02, "Hf": 0.01, "Tb": 0.01, "Sc": 0.02}, "lowest_empty_state_shares": {"O": 0.47, "Si": 0.01, "Hf": 0.49, "Tb": 0.03, "Sc": 0.0}, "threshold_shift_V": 0.265, "largest_force_left_eV_per_angstrom": 0.107, "dopants": {"Sc": {"effective_coordination_number": 4.57, "oxygen_bond_angstrom": 2.071, "share_of_its_oxygens_on_Si": 0.5, "share_of_its_oxygens_on_Hf": 0.3}, "Tb": {"effective_coordination_number": 5.51, "oxygen_bond_angstrom": 2.277, "share_of_its_oxygens_on_Si": 0.44, "share_of_its_oxygens_on_Hf": 0.52}}, "Si_O_Si_bridges": 41, "oxygens_on_one_Si": 14, "O_O_bonds": 0}, "structure_from_the_learned_potentials": {"cell_angstrom": [10.5, 10.5, 29.0], "elements": "O Si O O O Si Si Si Si O O Si O O O O Si O O O O O O Si O Si O O O O O Si O O O O Si O O Si O O Si O Si Si O O O Si Si Si Si O Si Si O Si O O O Si Si O O O O O O O O O O Hf O O O Hf Hf Hf O O O Hf O O O O Hf Hf Hf Hf O Hf Hf O O O O O Hf Hf O O O Hf Hf Hf O O O O O O O Hf O O O O O O O Hf O O Hf Hf Hf O O Hf O O O O Hf O O O O O O Hf O O Tb O O Tb Tb Sc O O O O Tb Sc Tb Tb O O O O", "tags": "10011101111111000001100011010111011110101011100001010001110100000111000122221112212121111111212211222121222122221112111221121212211122112211221211111111111111111111", "positions_angstrom": [[3.573, 1.248, 11.99], [4.524, 10.298, 5.754], [1.972, 4.996, 6.299], [3.197, 10.273, 9.863], [1.186, 4.973, 10.285], [3.064, 2.773, 12.203], [3.104, 3.962, 6.87], [7.854, 6.679, 11.083], [5.987, 9.241, 10.93], [9.171, 6.682, 10.125], [6.978, 8.022, 10.989], [2.331, 9.233, 14.031], [1.512, 2.725, 12.829], [7.519, 3.14, 10.56], [4.598, 0.019, 7.392], [3.506, 0.895, 5.09], [0.924, 6.164, 6.765], [7.426, 4.479, 6.147], [9.435, 8.549, 8.463], [1.941, 5.163, 14.896], [6.879, 10.498, 11.448], [1.912, 10.171, 6.695], [0.801, 6.593, 8.334], [9.848, 1.529, 6.098], [2.693, 7.661, 14.187], [5.355, 6.544, 16.714], [3.828, 8.836, 5.529], [9.021, 1.503, 11.822], [4.62, 3.964, 6.203], [0.885, 6.369, 12.533], [3.145, 6.188, 10.672], [10.296, 7.454, 9.288], [3.237, 8.404, 8.048], [3.975, 3.517, 13.258], [0.236, 3.897, 18.244], [0.926, 7.824, 10.418], [3.378, 10.252, 11.485], [7.57, 10.186, 7.347], [2.467, 2.061, 16.35], [2.565, 8.672, 6.574], [9.404, 9.583, 12.21], [9.697, 3.078, 6.504], [8.176, 2.939, 12.062], [4.636, 9.278, 11.825], [1.532, 6.429, 11.046], [2.15, 1.126, 5.973], [9.974, 0.565, 7.411], [9.91, 5.659, 6.381], [6.497, 2.114, 6.734], [2.792, 4.736, 9.891], [7.138, 0.727, 6.163], [8.487, 0.049, 11.295], [8.919, 4.444, 6.852], [8.658, 4.427, 8.471], [4.135, 9.626, 8.676], [7.321, 4.311, 9.437], [5.531, 9.27, 9.38], [2.638, 6.541, 15.367], [6.092, 4.233, 8.349], [2.133, 9.679, 12.412], [2.488, 2.455, 6.869], [8.942, 10.105, 8.229], [6.124, 3.7, 6.805], [1.508, 7.546, 6.091], [8.492, 1.073, 5.318], [6.936, 5.564, 10.371], [8.801, 0.135, 9.722], [8.256, 6.593, 12.609], [3.309, 4.565, 8.335], [6.03, 0.002, 5.218], [0.724, 1.404, 5.241], [3.229, 3.422, 10.71], [3.71, 2.868, 22.092], [5.46, 3.985, 22.373], [0.213, 5.395, 21.891], [5.454, 5.356, 23.842], [1.929, 4.391, 20.226], [9.303, 7.915, 18.787], [7.19, 5.743, 19.667], [7.213, 1.402, 23.483], [7.211, 0.145, 21.901], [7.29, 7.492, 18.528], [1.959, 0.106, 23.855], [7.426, 0.155, 19.723], [7.208, 8.119, 22.084], [3.263, 9.82, 18.001], [3.524, 7.159, 19.438], [2.072, 7.253, 16.681], [1.908, 2.705, 18.137], [3.656, 0.222, 19.759], [0.076, 5.288, 19.765], [8.934, 2.79, 18.509], [3.698, 5.396, 21.891], [7.097, 8.774, 16.58], [8.964, 3.984, 22.376], [8.957, 5.359, 23.843], [7.09, 1.77, 18.583], [1.892, 1.487, 19.762], [8.966, 0.106, 23.853], [5.461, 0.107, 23.856], [5.458, 9.237, 22.383], [3.708, 5.284, 19.68], [3.707, 0.144, 21.899], [1.97, 9.47, 20.257], [0.213, 2.869, 22.094], [3.704, 6.647, 23.477], [1.961, 3.986, 22.38], [0.263, 0.255, 19.72], [0.212, 0.146, 21.895], [0.206, 8.12, 22.087], [5.464, 2.549, 23.902], [1.953, 7.799, 23.906], [0.332, 9.291, 18.179], [8.926, 6.587, 20.255], [9.723, 5.66, 14.754], [3.712, 1.4, 23.483], [6.503, 0.026, 15.855], [0.743, 7.094, 19.398], [5.421, 2.589, 15.991], [1.963, 2.549, 23.91], [5.458, 7.796, 23.905], [4.221, 1.678, 18.555], [9.379, 3.909, 12.46], [7.205, 6.649, 23.472], [8.918, 4.068, 20.216], [7.203, 5.395, 21.887], [2.169, 8.169, 18.445], [8.958, 9.237, 22.379], [0.212, 1.398, 23.483], [0.774, 9.511, 14.517], [5.498, 4.395, 20.216], [8.56, 5.26, 16.285], [7.214, 2.87, 22.089], [8.954, 7.799, 23.903], [9.088, 1.397, 20.039], [3.331, 4.148, 17.983], [1.956, 9.237, 22.38], [3.706, 8.12, 22.092], [7.586, 4.479, 18.191], [8.778, 8.53, 15.55], [1.957, 5.357, 23.853], [8.962, 2.55, 23.909], [9.048, 9.377, 20.285], [0.206, 6.651, 23.476], [9.326, 1.092, 14.76], [5.332, 5.718, 18.114], [3.59, 3.671, 15.279], [5.158, 8.145, 16.728], [5.534, 9.931, 20.116], [10.044, 10.292, 16.309], [0.19, 0.853, 13.153], [0.39, 4.627, 13.432], [10.477, 1.395, 17.898], [6.846, 6.367, 16.016], [8.219, 9.791, 17.933], [4.184, 5.933, 15.71], [9.681, 7.702, 13.632], [7.384, 1.913, 15.108], [4.316, 0.497, 16.414], [5.599, 3.299, 18.048], [9.574, 6.244, 17.635], [8.461, 3.208, 16.33], [7.198, 2.649, 13.307], [3.345, 10.217, 14.719]]}, "structure_after_r2SCAN": {"cell_angstrom": [10.5, 10.5, 29.0], "elements": "O Si O O O Si Si Si Si O O Si O O O O Si O O O O O O Si O Si O O O O O Si O O O O Si O O Si O O Si O Si Si O O O Si Si Si Si O Si Si O Si O O O Si Si O O O O O O O O O O Hf O O O Hf Hf Hf O O O Hf O O O O Hf Hf Hf Hf O Hf Hf O O O O O Hf Hf O O O Hf Hf Hf O O O O O O O Hf O O O O O O O Hf O O Hf Hf Hf O O Hf O O O O Hf O O O O O O Hf O O Tb O O Tb Tb Sc O O O O Tb Sc Tb Tb O O O O", "tags": "10011101111111000001100011010111011110101011100001010001110100000111000122221112212121111111212211222121222122221112111221121212211122112211221211111111111111111111", "positions_angstrom": [[3.799, 1.292, 11.889], [4.524, 10.298, 5.754], [1.972, 4.996, 6.299], [3.216, 10.287, 9.853], [1.313, 5.03, 10.341], [3.335, 2.819, 12.165], [3.104, 3.962, 6.87], [7.925, 6.711, 11.077], [6.102, 9.283, 10.887], [9.268, 6.663, 10.158], [7.125, 8.089, 10.876], [2.599, 9.31, 13.992], [1.797, 2.792, 12.807], [7.622, 3.206, 10.577], [4.598, 0.019, 7.392], [3.506, 0.895, 5.09], [0.924, 6.164, 6.765], [7.426, 4.479, 6.147], [9.435, 8.549, 8.463], [2.311, 5.257, 14.792], [6.98, 10.531, 11.464], [1.912, 10.171, 6.695], [0.801, 6.593, 8.334], [9.848, 1.529, 6.098], [3.028, 7.753, 14.096], [5.762, 6.629, 16.596], [3.828, 8.836, 5.529], [9.169, 1.557, 11.778], [4.62, 3.964, 6.203], [1.115, 6.5, 12.507], [3.265, 6.301, 10.56], [10.326, 7.478, 9.284], [3.237, 8.404, 8.048], [4.316, 3.509, 13.184], [0.737, 4.024, 18.169], [0.99, 7.896, 10.364], [3.533, 10.292, 11.448], [7.57, 10.186, 7.347], [2.918, 2.157, 16.299], [2.565, 8.672, 6.574], [9.538, 9.645, 12.176], [9.697, 3.078, 6.504], [8.41, 3.04, 12.022], [4.76, 9.289, 11.797], [1.671, 6.538, 10.99], [2.15, 1.126, 5.973], [9.974, 0.565, 7.411], [9.91, 5.659, 6.381], [6.497, 2.114, 6.734], [2.901, 4.8, 9.892], [7.138, 0.727, 6.163], [8.587, 0.106, 11.29], [8.919, 4.444, 6.852], [8.658, 4.427, 8.471], [4.135, 9.626, 8.676], [7.333, 4.342, 9.44], [5.557, 9.32, 9.365], [3.017, 6.628, 15.27], [6.092, 4.233, 8.349], [2.299, 9.757, 12.386], [2.488, 2.455, 6.869], [8.942, 10.105, 8.229], [6.124, 3.7, 6.805], [1.508, 7.546, 6.091], [8.492, 1.073, 5.318], [6.977, 5.617, 10.358], [8.834, 0.163, 9.708], [8.315, 6.671, 12.609], [3.309, 4.565, 8.335], [6.03, 0.002, 5.218], [0.724, 1.404, 5.241], [3.424, 3.523, 10.7], [4.244, 3.007, 22.018], [5.994, 4.124, 22.299], [0.748, 5.534, 21.817], [5.988, 5.495, 23.768], [2.45, 4.501, 20.152], [9.806, 8.017, 18.692], [7.67, 5.893, 19.613], [7.747, 1.541, 23.409], [7.745, 0.284, 21.827], [7.761, 7.63, 18.475], [2.493, 0.244, 23.781], [7.946, 0.274, 19.66], [7.742, 8.258, 22.01], [3.776, 9.921, 17.936], [4.008, 7.271, 19.357], [2.514, 7.332, 16.614], [2.401, 2.81, 18.093], [4.167, 0.335, 19.683], [0.599, 5.399, 19.704], [9.439, 2.908, 18.471], [4.233, 5.535, 21.817], [7.51, 8.878, 16.566], [9.498, 4.122, 22.302], [9.491, 5.497, 23.769], [7.589, 1.893, 18.55], [2.396, 1.593, 19.709], [9.5, 0.245, 23.779], [5.995, 0.245, 23.782], [5.992, 9.375, 22.309], [4.214, 5.401, 19.588], [4.241, 0.283, 21.825], [2.487, 9.577, 20.177], [0.747, 3.008, 22.02], [4.238, 6.786, 23.403], [2.495, 4.125, 22.306], [0.772, 0.36, 19.651], [0.746, 0.285, 21.821], [0.741, 8.259, 22.013], [5.998, 2.688, 23.828], [2.487, 7.938, 23.832], [0.834, 9.407, 18.094], [9.432, 6.687, 20.154], [10.042, 5.699, 14.634], [4.246, 1.538, 23.409], [6.927, 0.134, 15.833], [1.228, 7.205, 19.295], [5.852, 2.688, 15.91], [2.497, 2.687, 23.836], [5.992, 7.935, 23.831], [4.688, 1.8, 18.482], [9.673, 3.98, 12.312], [7.74, 6.788, 23.398], [9.47, 4.172, 20.162], [7.737, 5.534, 21.813], [2.662, 8.281, 18.36], [9.493, 9.376, 22.305], [0.747, 1.536, 23.409], [1.052, 9.569, 14.482], [6.01, 4.533, 20.142], [8.97, 5.351, 16.238], [7.749, 3.008, 22.015], [9.488, 7.937, 23.83], [9.603, 1.51, 19.984], [3.807, 4.258, 17.895], [2.49, 9.376, 22.306], [4.24, 8.258, 22.018], [8.093, 4.623, 18.17], [9.136, 8.612, 15.5], [2.491, 5.496, 23.779], [9.496, 2.688, 23.836], [9.572, 9.49, 20.204], [0.741, 6.789, 23.402], [9.679, 1.21, 14.689], [5.778, 5.822, 18.009], [3.996, 3.773, 15.216], [5.577, 8.227, 16.638], [6.053, 10.051, 20.048], [10.427, 10.412, 16.26], [0.437, 0.902, 13.021], [0.698, 4.682, 13.33], [10.967, 1.51, 17.85], [7.253, 6.419, 15.932], [8.694, 9.917, 17.861], [4.58, 6.04, 15.592], [9.878, 7.747, 13.55], [7.764, 2.02, 15.088], [4.721, 0.591, 16.304], [6.094, 3.409, 17.958], [10.029, 6.392, 17.493], [8.876, 3.295, 16.312], [7.501, 2.815, 13.327], [3.634, 10.302, 14.64]]}, "notes_on_the_results": {"known_limit": "Where our DFT code holds a lanthanide's 4f shell in the core, it uses pslibrary's PAW files with an added f projector. That projector was set by agreement with VASP, so a repeat in VASP isn't wholly independent. "}, "run_times": ["melt and quench of 2 cells with the learned potential PET-MAD, 64 runs (164 atoms): 1,965 to 4,419 s each on 4 vCPUs (AMD EPYC, Intel Xeon).", "r²SCAN relaxation in our DFT code, 128 runs (164 atoms): 109 to 863 s each on 16 vCPUs (AMD EPYC, Intel Xeon).", "HSE06 single point in our DFT code, 4 runs (164 atoms): 542 to 845 s each on 16 vCPUs (AMD EPYC, Intel Xeon)."]}